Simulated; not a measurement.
{"formula": "SrMgAgIn2", "space_group": "Imm2", "property": "orbital make-up of the electronic states", "method": {"name": "r²SCAN, with Löwdin's projections of the states", "program": "our DFT code", "known_error": "In our tests on 61 crystals, our DFT code and VASP agreed within 0.05 eV on a centre and 1 point on a share nine times in ten, but another choice of orbitals often changes a share by 10 to 60% of itself, and typically moves a centre by 0.1 eV, or by 0.3 for an early metal's d and 0.7 for a metal's p."}, "notes": ["Our DFT code projects the states on free atoms' orbitals, made orthogonal by Löwdin's method, and our own script averages over energy, so counts and shares are approximate.", "A shell's centre is the mean energy of the middle 80% of its filled states, over all its element's atoms, and its marks are the means around their 10% and 90% points. Its count includes its share of the bonds, so a formally empty shell has one too.", "Energies are from the Fermi level, and states are counted down to −12 eV, or −17 for In 5s and In 5p. A shell may have gaps between its marks, so its centre is a mean and needn't be a level. Weight in a distant band can pull a mark far out, and the centre too.", "Densities of states are of both spins, and are converged to about 5%, except beside narrow peaks and in dips. Those at the Fermi level are averaged over about 0.1 eV, so beside a steep edge they take in its tail.", "The rest of the states lies in shells that aren't named, such as most elements' outer s, or in no orbital, as between the atoms. Most metals' empty p shells aren't projected on, so their neighbours' counts and shares take in part of that weight.", "The empty d shell of Sr is projected on for the shares, and not for the counts.", "The d shell of Sr is wide enough to take in part of the neighbours' states, so its weight at the Fermi level can be too high.", "These states are calculated without spin–orbit coupling, which would split In 5p."], "values": {"filled_shells": {"Ag 4d": {"electrons_per_atom": 9.8, "centre_eV": -5.12, "lower_mark_eV": -5.5, "upper_mark_eV": -4.6}, "In 5s": {"electrons_per_atom": 1.4, "centre_eV": -5.47, "lower_mark_eV": -7.7, "upper_mark_eV": -1.7}, "In 5p": {"electrons_per_atom": 2.8, "centre_eV": -2.13, "lower_mark_eV": -5.6, "upper_mark_eV": -0.3}}, "states_at_the_fermi_level_per_eV_per_atom": 0.49, "mean_states_per_eV_per_atom_in_ranges_from_the_fermi_level": {"−1.5 to 0 eV": 0.48, "−0.3 to 0 eV": 0.54, "0 to 0.3 eV": 0.46, "0 to 1.5 eV": 0.3}, "shares_at_the_fermi_level_percent": {"In 5p": 54, "Sr 4d": 24, "In 5s": 3, "Ag 4d": 2, "the rest": 17}, "states_at_the_fermi_level_per_eV_per_atom_of_its_element": {"Sr 4d": 0.59, "Ag 4d": 0.048, "In 5s": 0.042, "In 5p": 0.67}}, "structure": {"cell": {"a": 4.519, "b": 4.654, "c": 12.53}, "sites": [["Sr", "2a", 0, 0, 0], ["Mg", "2b", 0, 0.5, 0.2428], ["Ag", "2a", 0, 0, 0.6084], ["In", "2a", 0, 0, 0.3886], ["In", "2b", 0, 0.5, 0.7373]], "relaxed_in": "r²SCAN", "starting_structure": "a calculated one from the Alexandria database"}, "ground_state": {"method": "r²SCAN", "program": "our DFT code", "energy_above_hull_meV_per_atom": 74, "magnetic_order": "none"}, "notes_on_the_results": {"notes": ["Within 1.5 eV of the Fermi level the density of states, per eV and atom and averaged over about 0.1 eV, is highest (0.63) at −0.40 eV. It stays above half of that from −2.18 to +0.58 eV, which reaches beyond those 1.5 eV. Within 1.5 eV of the Fermi level it is lowest (0.19) at +1.40 eV."]}, "run_times": {"this_property": ["Our DFT code, r²SCAN single point with density of states, 2 runs (5 atoms, 8×8×8 k-mesh, 16×16×16 k-mesh for the density of states): 32 to 35 s each on 16 vCPUs (AMD EPYC).", "Of these, the runs added for the analysis of the shells (methods run: r²SCAN) used 8.5 vCPU-minutes.", "Of these, the runs added for the analysis of the Fermi level (methods run: r²SCAN) used 9.3 vCPU-minutes.", "A calculation may also rest on runs that weren't added for it."]}}